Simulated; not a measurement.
{"material": "amorphous SiO₂/largely crystalline HfO₂ with an oxide layer of 50% Dy and 50% P", "family": "dipole layers between amorphous silica and largely crystalline hafnia", "design": {"dopant": "Dy", "codopant": "P", "share": 50}, "added_cations_1e14_per_cm2": {"Dy": 3.63, "P": 3.63}, "method": "Learned potentials made this structure. NEP89 quenched the two films, and PET-MAD relaxed them, and then, with every mass set to 25 u, melted the middle of the stack at 5000 K, held it at 3200 K for 4.5 ps, cooled it to 1400 K in 9 ps and then to 100 K, and relaxed it. r²SCAN in our DFT code at 500 eV (PAW, Γ point, dipole correction) then relaxed it for up to 12 steps, towards 0.12 eV/Å. Atoms tagged 0 stayed where the potentials put them, and those tagged 2 moved as one body. The undoped stacks' and crystalline oxides' values were calculated beforehand in our DFT code, with the same PAW files. A threshold shift is the vacuum step of a blank, which is the same stack with a layer of HfO₂, less this stack's. The learned potential is poor for open 4f shells, so it melted Y in place of Dy, and only the DFT relaxation tells the two apart. There Dy is trivalent, with its 4f electrons held in the core, so their levels are left out of the gap. In trials with P alone, no chain of bonds joined the silica to the hafnia in 3 of 16 cells. The shift of such a cell is that of two separate faces with the oxide between them, and not of a bonded gate stack.", "check_against_measurements": "This method missed its check: for six elements, differences between mean shifts were 0.32 V off, where 0.25 was allowed and predicting no change gives 0.44. That supports a large change's direction, and not its size. The other quantities are unchecked. Measured with Dy alone, in other stacks: about −0.25 V from a 1 nm cap, of which an unknown share reached the interface (Van Elshocht et al., Journal of Vacuum Science and Technology B 27, 209, 2009). No measured shift was compared for P.", "limits": "There is no silicon channel, gate metal or fixed charge, and the layer was put at the interface by hand. The potentials have no explicit long-range electrostatics. PET-MAD's energies favour large dipoles more than r²SCAN's do, so it probably exaggerates differences between layers. The slab's free faces can set its gap. The melt's height is fixed by an assumed volume for each oxide, which the added thickness mostly repeats.", "note": "This is one small glass. Its step scatters from glass to glass by 0.6 to 1.2 V, depending on the layer, so only the mean of many is a prediction. A state's shares are as our DFT code divides it among the atoms, and another division would give other shares.", "caution": "Some of these results are doubtful; see the notes after them.", "zero_of_the_shifts": "The blank only adds HfO₂ to HfO₂, which should shift nothing, yet its vacuum step lies 0.26 ± 0.05 V from that of the stack with no layer, for an unknown cause. So the zero of these shifts is unsure by about that much, and those from the blank were mostly more negative than the measured ones. This layer's mean shift is negative from the blank and positive from the stack with no layer, so the calculation doesn't show which way it moves a threshold.", "threshold_shift_of_all_cells_V": {"mean": -0.204, "standard_error": 0.08, "cells": 128, "mean_from_the_stack_with_no_layer": 0.061}, "r2SCAN": {"vacuum_step_hafnia_less_silica_eV": 0.415, "slab_gap_eV": 3.75, "highest_filled_state_shares": {"O": 0.96, "Si": 0.0, "Hf": 0.04, "P": 0.0, "Dy": 0.0}, "lowest_empty_state_shares": {"O": 0.67, "Si": 0.19, "Hf": 0.04, "P": 0.01, "Dy": 0.09}, "threshold_shift_V": -1.94, "largest_force_left_eV_per_angstrom": 0.11, "dopants": {"Dy": {"effective_coordination_number": 5.56, "oxygen_bond_angstrom": 2.283, "share_of_its_oxygens_on_Si": 0.35, "share_of_its_oxygens_on_Hf": 0.45}, "P": {"effective_coordination_number": 3.98, "oxygen_bond_angstrom": 1.545, "share_of_its_oxygens_on_Si": 0.06, "share_of_its_oxygens_on_Hf": 0.62}}, "Si_O_Si_bridges": 43, "oxygens_on_one_Si": 10, "O_O_bonds": 0}, "structure_from_the_learned_potentials": {"cell_angstrom": [10.5, 10.5, 30.0], "elements": "O Si Si O O O Si O O O O Si O Si Si O Si Si O O O Si Si O O O O O O O O O Si O O O Si Si O O O Si O O O O Si O Si O Si O O O O Si O O Si Si O O Si Si O O Si O Si O O O Hf O O Hf O O Hf O O O Hf Hf Hf O O Hf O O Hf O O Hf O O O Hf O O O O O O Hf Hf O O O O O O O O O O O Hf Hf O O O O O O Hf Hf O O Hf O O Hf Hf Hf O O O O Hf O Hf Hf Hf P P O O Dy O O O O O Dy O O O O O O Dy Dy O P P O O", "tags": "110111100111101011111011101101111001010000000011000001100111110010010000122122112221122122111222111111122111211212221221112122122211222221111221111111111111111111111111", "positions_angstrom": [[1.534, 2.533, 9.73], [2.041, 8.424, 9.52], [0.545, 3.571, 8.958], [8.623, 10.143, 18.326], [10.366, 4.41, 10.165], [8.607, 3.327, 11.845], [4.666, 1.77, 11.623], [4.433, 6.752, 5.371], [5.133, 9.379, 5.867], [0.866, 8.761, 10.605], [4.804, 5.493, 9.644], [10.031, 4.101, 11.726], [0.032, 9.668, 12.931], [8.955, 9.348, 7.008], [8.109, 7.6, 10.943], [5.259, 4.156, 5.427], [2.233, 7.904, 18.303], [9.239, 8.85, 13.473], [4.308, 0.294, 12.181], [4.957, 1.673, 10.032], [8.812, 6.612, 9.815], [8.358, 6.497, 8.261], [4.318, 9.442, 11.227], [6.588, 4.742, 12.969], [3.336, 2.714, 11.77], [4.256, 7.725, 7.808], [6.643, 7.07, 11.202], [1.199, 8.599, 17.286], [6.817, 6.023, 8.185], [6.038, 2.418, 12.201], [6.65, 8.517, 18.59], [9.473, 8.353, 14.967], [5.93, 0.489, 9.511], [9.848, 2.943, 7.984], [9.446, 10.3, 8.222], [8.855, 7.728, 12.391], [4.066, 5.213, 5.805], [1.841, 2.238, 11.308], [5.896, 3.523, 7.837], [5.955, 1.586, 5.912], [10.474, 4.151, 5.694], [6.244, 3.152, 6.291], [1.408, 8.662, 8.044], [2.59, 8.597, 5.804], [10.284, 9.016, 6.082], [8.441, 7.936, 7.581], [7.031, 3.665, 11.812], [9.874, 0.509, 10.707], [6.064, 0.06, 6.525], [7.864, 3.404, 6.105], [1.165, 8.214, 6.511], [2.559, 4.74, 5.357], [1.379, 4.453, 7.86], [7.486, 0.948, 9.575], [5.714, 9.667, 10.411], [1.242, 4.994, 6.309], [0.971, 6.608, 6.34], [2.618, 6.849, 9.529], [0.507, 10.109, 11.458], [8.764, 10.454, 9.682], [8.255, 9.051, 10.245], [6.77, 4.158, 10.271], [9.262, 3.897, 6.769], [3.867, 6.323, 8.598], [3.222, 9.426, 9.987], [5.434, 0.229, 8.025], [4.122, 8.143, 6.21], [10.178, 5.262, 12.795], [6.134, 4.733, 8.898], [9.126, 5.378, 7.411], [7.634, 10.082, 6.368], [3.843, 5.244, 7.404], [5.07, 0.271, 16.167], [5.579, 7.58, 22.826], [5.578, 10.303, 22.632], [9.793, 8.999, 16.845], [9.079, 7.579, 22.824], [7.331, 5.093, 24.587], [2.105, 5.581, 20.562], [5.687, 3.142, 19.657], [9.081, 10.303, 22.633], [0.328, 2.653, 24.637], [9.079, 3.8, 24.214], [9.015, 6.701, 19.882], [5.525, 7.372, 17.286], [3.828, 5.094, 24.588], [9.077, 2.329, 22.824], [1.822, 1.368, 16.799], [3.828, 7.902, 24.639], [7.328, 2.652, 24.643], [10.175, 2.546, 19.932], [2.135, 8.592, 19.781], [2.777, 2.996, 17.628], [9.08, 9.05, 24.216], [0.329, 7.902, 24.639], [0.33, 10.344, 24.59], [8.427, 8.593, 20.35], [3.807, 2.32, 19.24], [5.549, 5.802, 18.516], [8.163, 0.098, 15.86], [7.304, 6.034, 20.754], [8.286, 2.673, 20.068], [0.11, 0.384, 16.381], [0.328, 5.094, 24.588], [2.079, 3.8, 24.214], [6.949, 1.844, 18.88], [3.917, 6.405, 20.988], [10.396, 2.406, 17.991], [7.329, 10.342, 24.59], [3.21, 0.522, 15.742], [10.431, 5.839, 16.092], [9.08, 5.053, 22.63], [3.648, 1.108, 20.89], [2.08, 10.302, 22.633], [5.579, 5.054, 22.631], [5.579, 2.329, 22.827], [7.504, 2.415, 17.064], [5.579, 3.8, 24.214], [7.328, 6.465, 23.114], [0.439, 0.997, 20.912], [9.248, 5.023, 18.129], [0.238, 6.499, 20.915], [2.079, 2.328, 22.825], [8.917, 4.048, 15.75], [3.829, 2.653, 24.64], [3.828, 1.213, 23.116], [9.324, 1.989, 16.243], [7.329, 7.902, 24.641], [2.078, 5.054, 22.631], [2.079, 9.05, 24.215], [7.713, 6.042, 16.29], [0.858, 4.092, 19.879], [0.328, 6.464, 23.113], [5.58, 9.05, 24.216], [0.327, 1.214, 23.114], [2.078, 7.58, 22.823], [3.829, 10.344, 24.591], [6.925, 0.105, 19.996], [5.122, 1.155, 17.989], [2.091, 10.4, 20.522], [1.912, 6.312, 18.62], [7.328, 1.214, 23.116], [3.828, 6.465, 23.113], [5.445, 5.151, 20.339], [9.051, 5.368, 16.633], [7.655, 0.578, 14.491], [3.74, 7.971, 17.741], [8.396, 1.921, 14.293], [1.185, 4.478, 17.625], [0.792, 3.098, 12.239], [7.976, 10.0, 13.428], [2.261, 0.788, 18.721], [3.466, 4.099, 20.124], [3.45, 5.28, 13.658], [6.741, 4.225, 15.159], [6.157, 0.901, 14.562], [4.597, 3.663, 15.267], [2.616, 5.202, 15.923], [9.288, 7.559, 18.106], [1.715, 0.666, 11.617], [4.144, 8.116, 12.078], [4.958, 6.196, 11.996], [1.019, 4.637, 14.309], [5.054, 6.034, 15.537], [3.918, 5.035, 15.125], [7.653, 9.427, 19.328], [5.635, 8.972, 16.053], [0.803, 2.878, 15.644]]}, "structure_after_r2SCAN": {"cell_angstrom": [10.5, 10.5, 30.0], "elements": "O Si Si O O O Si O O O O Si O Si Si O Si Si O O O Si Si O O O O O O O O O Si O O O Si Si O O O Si O O O O Si O Si O Si O O O O Si O O Si Si O O Si Si O O Si O Si O O O Hf O O Hf O O Hf O O O Hf Hf Hf O O Hf O O Hf O O Hf O O O Hf O O O O O O Hf Hf O O O O O O O O O O O Hf Hf O O O O O O Hf Hf O O Hf O O Hf Hf Hf O O O O Hf O Hf Hf Hf P P O O Dy O O O O O Dy O O O O O O Dy Dy O P P O O", "tags": "110111100111101011111011101101111001010000000011000001100111110010010000122122112221122122111222111111122111211212221221112122122211222221111221111111111111111111111111", "positions_angstrom": [[1.542, 2.526, 9.705], [2.046, 8.414, 9.517], [0.545, 3.571, 8.958], [8.792, 10.062, 18.172], [10.388, 4.433, 10.14], [8.64, 3.302, 11.77], [4.674, 1.756, 11.61], [4.433, 6.752, 5.371], [5.133, 9.379, 5.867], [0.874, 8.76, 10.595], [4.808, 5.495, 9.64], [10.046, 4.1, 11.692], [0.069, 9.66, 12.92], [8.955, 9.348, 7.008], [8.15, 7.592, 10.91], [5.259, 4.156, 5.427], [2.405, 7.764, 18.055], [9.275, 8.809, 13.412], [4.316, 0.278, 12.163], [4.939, 1.654, 10.013], [8.849, 6.602, 9.793], [8.358, 6.497, 8.261], [4.33, 9.42, 11.221], [6.658, 4.705, 12.942], [3.347, 2.7, 11.742], [4.256, 7.725, 7.808], [6.687, 7.068, 11.17], [1.358, 8.498, 17.066], [6.817, 6.023, 8.185], [6.065, 2.396, 12.142], [6.781, 8.478, 18.296], [9.494, 8.27, 14.883], [5.93, 0.483, 9.512], [9.848, 2.943, 7.984], [9.446, 10.3, 8.222], [8.944, 7.693, 12.315], [4.066, 5.213, 5.805], [1.855, 2.228, 11.281], [5.896, 3.523, 7.837], [5.955, 1.586, 5.912], [10.474, 4.151, 5.694], [6.244, 3.152, 6.291], [1.408, 8.662, 8.044], [2.59, 8.597, 5.804], [10.284, 9.016, 6.082], [8.441, 7.936, 7.581], [7.067, 3.64, 11.786], [9.877, 0.504, 10.707], [6.064, 0.06, 6.525], [7.864, 3.404, 6.105], [1.165, 8.214, 6.511], [2.559, 4.74, 5.357], [1.379, 4.453, 7.86], [7.485, 0.944, 9.571], [5.723, 9.657, 10.402], [1.242, 4.994, 6.309], [0.971, 6.608, 6.34], [2.606, 6.837, 9.51], [0.521, 10.107, 11.448], [8.766, 10.456, 9.682], [8.261, 9.044, 10.213], [6.784, 4.153, 10.252], [9.262, 3.897, 6.769], [3.867, 6.323, 8.598], [3.238, 9.404, 9.975], [5.434, 0.229, 8.025], [4.122, 8.143, 6.21], [10.212, 5.272, 12.731], [6.134, 4.733, 8.898], [9.126, 5.378, 7.411], [7.634, 10.082, 6.368], [3.843, 5.244, 7.404], [5.142, 0.038, 15.922], [5.757, 7.387, 22.536], [5.756, 10.11, 22.342], [9.948, 8.919, 16.712], [9.256, 7.386, 22.534], [7.508, 4.9, 24.297], [2.281, 5.44, 20.3], [5.824, 2.994, 19.356], [9.259, 10.11, 22.342], [0.506, 2.459, 24.347], [9.256, 3.607, 23.924], [9.162, 6.582, 19.697], [5.704, 7.256, 17.042], [4.005, 4.901, 24.297], [9.254, 2.136, 22.534], [1.95, 1.201, 16.552], [4.005, 7.709, 24.349], [7.506, 2.459, 24.352], [10.285, 2.434, 19.754], [2.326, 8.44, 19.532], [2.893, 2.828, 17.361], [9.258, 8.856, 23.926], [0.507, 7.708, 24.348], [0.507, 10.151, 24.299], [8.479, 8.455, 20.142], [3.953, 2.161, 18.95], [5.738, 5.657, 18.232], [8.188, 0.09, 15.744], [7.454, 5.868, 20.492], [8.39, 2.55, 19.817], [0.192, 0.302, 16.136], [0.505, 4.901, 24.297], [2.257, 3.606, 23.923], [7.1, 1.726, 18.6], [4.102, 6.24, 20.697], [10.499, 2.281, 17.809], [7.506, 10.149, 24.299], [3.296, 0.317, 15.476], [10.587, 5.821, 15.93], [9.258, 4.86, 22.339], [3.817, 0.956, 20.595], [2.257, 10.109, 22.342], [5.757, 4.861, 22.341], [5.757, 2.136, 22.536], [7.62, 2.485, 16.814], [5.757, 3.607, 23.924], [7.506, 6.272, 22.823], [0.606, 0.852, 20.614], [9.401, 4.937, 17.929], [0.414, 6.354, 20.645], [2.257, 2.135, 22.534], [9.105, 4.037, 15.519], [4.006, 2.46, 24.35], [4.006, 1.02, 22.825], [9.47, 1.957, 16.034], [7.507, 7.708, 24.351], [2.256, 4.86, 22.34], [2.257, 8.856, 23.924], [7.842, 5.973, 16.137], [1.006, 3.946, 19.651], [0.505, 6.271, 22.823], [5.757, 8.857, 23.926], [0.505, 1.02, 22.824], [2.256, 7.387, 22.532], [4.006, 10.15, 24.3], [7.037, 0.01, 19.77], [5.292, 1.004, 17.688], [2.262, 10.253, 20.254], [2.078, 6.177, 18.356], [7.506, 1.021, 22.825], [4.006, 6.272, 22.823], [5.605, 4.985, 20.064], [9.208, 5.332, 16.447], [7.704, 0.541, 14.364], [3.909, 7.852, 17.472], [8.47, 1.849, 14.1], [1.312, 4.319, 17.437], [0.799, 3.084, 12.194], [8.004, 9.925, 13.33], [2.422, 0.606, 18.431], [3.616, 3.95, 19.809], [3.495, 5.161, 13.518], [6.841, 4.106, 15.159], [6.208, 0.863, 14.4], [4.682, 3.535, 15.092], [2.745, 5.104, 15.795], [9.428, 7.469, 17.931], [1.733, 0.658, 11.586], [4.167, 8.086, 12.057], [5.031, 6.176, 12.017], [1.096, 4.614, 14.203], [5.175, 5.897, 15.321], [4.014, 4.903, 14.968], [7.77, 9.33, 19.118], [5.793, 8.768, 15.698], [0.913, 2.794, 15.45]]}, "notes_on_the_results": {"known_limit": "Where our DFT code holds a lanthanide's 4f shell in the core, it uses pslibrary's PAW files with an added f projector. That projector was set by agreement with VASP, so a repeat in VASP isn't wholly independent. "}, "run_times": ["melt and quench of 2 cells with the learned potential PET-MAD, 64 runs (168 atoms): 2,572 to 6,268 s each on 4 vCPUs (AMD EPYC, Intel Xeon).", "r²SCAN relaxation in our DFT code, 128 runs (168 atoms): 143 to 1,090 s each on 16 vCPUs (AMD EPYC, Intel Xeon).", "HSE06 single point in our DFT code, 4 runs (168 atoms): 658 to 1,428 s each on 16 vCPUs (AMD EPYC, Intel Xeon)."]}